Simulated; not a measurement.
{"formula": "SrPo", "space_group": "Fm-3m", "property": "Seebeck coefficient against doping and temperature", "of": {"carriers": "holes"}, "method": {"name": "Boltzmann equation at a constant relaxation time, on r²SCAN's bands with spin–orbit coupling and without rVV10", "program": "The DFT code and BoltzTraP2 26.3.1", "known_error": "In our only tests with gaps over 1 eV in r²SCAN, on three oxides and TiCoSb, whose gaps reach 2.2 eV, it fell short of all 14 measured coefficients, typically by a third."}, "notes": ["BoltzTraP2 interpolated the bands from 104 k-points that symmetry leaves distinct, and misses further points near the edges by about 1 meV.", "Each mass is that of one parabolic band with as many holes and the same conductivity or Seebeck coefficient.", "While one sign of carrier conducts, the coefficient depends on how the relaxation time changes with energy, and not on its length. The second set of values has scattering in proportion to the density of states, which in doped crystals missed measurements by more, nearly always falling short, and sometimes had the wrong sign.", "The highest power factor is sought among the dopings of 10¹⁷ to 10²¹ per cm³ that give the coefficient the carriers' own sign, and leave the Fermi level within 0.5 eV of the gap.", "Doping only moves the Fermi level in the static crystal's bands, which is crude at 10²¹ per cm³. Phonon drag and polarons are left out, and whether the crystal can be so doped or so heated isn't calculated.", "The remaining notes are on the crystal's structure and ground state.", "Rough estimates, from structures that learned potentials relaxed, put some other structures of this formula higher, and DFT didn't calculate them.", "Nearly all the compounds of Po from which the hull is built are copies of like elements' compounds, so a missing competing phase is likelier than usual.", "Without spin–orbit coupling, the gap in r²SCAN+rVV10 of a compound of Pb, Bi or Po can be far wider than the real one, as it is in PbTe and Bi₂Te₃.", "With spin–orbit coupling a gap in r²SCAN+rVV10 is usually too narrow, so it needn't be nearer the real one than the gap without."], "caution": "Some of these results are doubtful; see the notes after them.", "structure": {"cell": {"a": 6.811}, "sites": [["Sr", "4a", 0, 0, 0], ["Po", "4b", 0.5, 0.5, 0.5]], "relaxed_in": "r²SCAN+rVV10", "starting_structure": "a measured one from the Crystallography Open Database"}, "values": {"net_doping_per_cm3": [1e+18, 1e+19, 1e+20, 1e+21], "seebeck_coefficient_microvolt_per_K": {"300 K": [418, 227, 78, 22], "600 K": [512, 317, 141, 44], "900 K": [567, 373, 188, 67]}, "seebeck_coefficient_with_scattering_by_density_of_states_microvolt_per_K": {"300 K": [364, 178, 45, 2], "600 K": [455, 261, 91, 6], "900 K": [506, 311, 129, 12]}, "conductivity_over_relaxation_time_1e18_per_ohm_m_s": {"300 K": [0.07, 0.7, 6.3, 42], "600 K": [0.065, 0.64, 6.0, 42], "900 K": [0.06, 0.59, 5.6, 40]}, "undoped_seebeck_coefficient_microvolt_per_K": {"600 K": -129, "900 K": -124}, "undoped_seebeck_coefficient_with_scattering_by_density_of_states_microvolt_per_K": {"600 K": 231, "900 K": 117}, "undoped_conductivity_over_relaxation_time_1e18_per_ohm_m_s": {"600 K": 6e-05, "900 K": 0.0052}, "undoped_carriers_of_each_sign_per_cm3": {"600 K": 420000000000000.0, "900 K": 3.9e+16}, "fermi_level_below_the_valence_band_top_eV": {"300 K": [-0.06, 0.01, 0.13, 0.48], "600 K": [-0.18, -0.06, 0.11, 0.47], "900 K": [-0.32, -0.14, 0.07, 0.46]}, "conductivity_mass_in_electron_masses": {"300 K": [0.4, 0.41, 0.44, 0.66], "600 K": [0.43, 0.44, 0.47, 0.68], "900 K": [0.47, 0.47, 0.5, 0.7]}, "seebeck_mass_in_electron_masses": {"300 K": [0.56, 0.56, 0.59, 0.73], "600 K": [0.58, 0.58, 0.6, 0.74], "900 K": [0.6, 0.61, 0.62, 0.76]}, "highest_power_factor_over_relaxation_time_1e10_W_per_m_K2_s": {"300 K": 4.4, "600 K": 12, "900 K": 21}, "doping_at_that_power_factor_per_cm3": {"300 K": 4e+19, "600 K": 1e+20, "900 K": 2e+20}, "seebeck_coefficient_at_that_power_factor_microvolt_per_K": {"300 K": 130, "600 K": 136, "900 K": 135}, "gap_of_these_bands_eV": 1.2}, "ground_state": {"method": "r²SCAN+rVV10", "program": "dft", "energy_above_hull_meV_per_atom": 0, "magnetic_order": "none"}, "notes_on_the_results": {"notes": ["The bands have a gap of 1.20 eV, against a gap of 1.96 eV without spin–orbit coupling.", "Within 0.3 eV of their top, the valence bands have maxima at Γ (one valley, shared by 2 bands).", "The undoped values hang on the gap, and the coefficient above all on the assumption that electrons and holes have the same relaxation time. At 600 and 900 K the two sets disagree even in its sign, so the bands alone don't settle it. At 600 and 900 K they hold only for a perfect crystal, since a real one's defects can outnumber so few carriers. At 600 K the coefficient can be tens of μV/K off, since the sums count no state over 18 kT from the Fermi level. At 300 K the gap is too wide for the sums to give them."]}, "run_times": {"this_property": ["r²SCAN single point, 2 runs (2 atoms): 1 s (5×5×5 k-mesh) and 2 s (8×8×8 k-mesh) on 4 vCPUs (AMD EPYC).", "r²SCAN single point with band energies, 3 runs (2 atoms, 5×5×5 k-mesh): from 1 s (bands at 6 k-points) to 2 s (bands at 12 k-points) on 4 vCPUs (AMD EPYC), summing to 5 s.", "r²SCAN+SOC single point with band energies, 4 runs (2 atoms, 5×5×5 k-mesh): from 4 s (bands at 7 k-points) to 16 s (bands at 40 k-points) on 4 vCPUs (AMD EPYC), summing to 44 s.", "BoltzTraP2, band interpolation and Boltzmann transport (2 atoms, 3 bands, 104 irreducible k-points): 9 s on 4 vCPUs (AMD EPYC).", "BoltzTraP2, band interpolation and search for valleys (2 atoms, 3 bands, 104 irreducible k-points): 11 s on 4 vCPUs (AMD EPYC).", "Together these used 4.8 vCPU-minutes."]}}